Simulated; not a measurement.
{"formula": "WCo3", "space_group": "Pm-3m", "property": "magnetic ground state among collinear orders", "method": {"name": "r²SCAN", "program": "dft", "known_error": "On metals of V to Ni other than oxides and halides in our tests, it told rightly whether a magnet has a net moment or is an antiferromagnet in 82 of 96, made strong magnets' net moments 14% too large on average, and gave moments to 13 of 22 that have no magnetic order. Its competing phases and elements may have used one too. Put on one zero, their energies agreed within 0.13 meV per atom in nine of ten, but about one magnetic run in fifty ended in another state."}, "notes": ["The moments are spins alone, and a site's is that within a sphere whose radius is about 0.4 of its atom's shortest bond.", "The values with spin–orbit coupling rest on a further run, with no atom moved and the spins started along c. All the others leave it out.", "Moments that are too large can reverse the polarisation's sign, as they do in iron.", "r²SCAN puts the magnetic metals Cr, Fe and Co too low in energy beside many of their compounds, so one that has been made can seem unstable, most of all where that element is among its competing phases.", "In our tests r²SCAN made most magnetic metals' net moments too large, a few by over half. A weak moment can be several times too large, and even a large one may not be real."], "caution": "Some of these results are doubtful; see the notes after them.", "structure": {"cell": {"a": 3.565}, "sites": [["W", "1a", 0, 0, 0], ["Co", "3c", 0, 0.5, 0.5]], "relaxed_in": "r²SCAN", "starting_structure": "a calculated one from the Open Quantum Materials Database"}, "values": {"magnetic_order": "ferromagnetic", "kind_of_order_is_decided_in_this_method": true, "net_moment_μB_per_formula_unit": 1.02, "magnetisation_T": 0.26, "site_moments_μB": {"W": -0.18, "Co": 0.48}, "spin_polarisation_at_fermi_level_percent": -39, "with_spin_orbit": {"sizes_of_spin_moments_μB": {"W": 0.18, "Co": 0.49}, "net_spin_moment_μB_per_formula_unit": 1.04}, "without_it_on_the_same_k_points": {"sizes_of_spin_moments_μB": {"W": 0.18, "Co": 0.48}, "net_spin_moment_μB_per_formula_unit": 1.02}, "list_of_orders": [{"order": "parallel spins", "energy_meV_per_magnetic_atom": 0}, {"order": "spins opposed in 1/3 of the Co–Co pairs at 3.56 Å (no moment on W and 1.1 μB on only 1/3 of the Co)", "energy_meV_per_magnetic_atom": 13.8}, {"order": "spins opposed in 1/4 of the Co–Co pairs at 2.52 Å and half at 3.56 Å (0.1 μB on W and 0.6 μB on Co)", "energy_meV_per_magnetic_atom": 17.6}]}, "ground_state": {"method": "r²SCAN", "program": "dft", "energy_above_hull_meV_per_atom": 147}, "notes_on_the_results": {"notes": ["By their coarse meshes of k-points, the list's energies can be several meV off.", "The polarisation is averaged over about 0.1 eV, and is negative since it favours the minority spin.", "Another structure of this formula, a measured one (COD 1524836) in space group P6_3/mmc, lies 59 meV per atom below the crystal.", "This is the lowest state found from 11 collinear starts. The list's distances and energies, per Co, are from rougher runs with fewer k-points, on the structure relaxed from parallel spins. With the two compared states relaxed and with the full k-points, the best other state lies 13.1 meV per Co higher. The list leaves out further states, from +23 up."]}}